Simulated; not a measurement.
{"formula": "Cu4HfTe4", "space_group": "I-42m", "property": "Seebeck coefficient against doping and temperature", "of": {"carriers": "electrons"}, "method": {"name": "Boltzmann equation at a constant relaxation time, on r²SCAN's bands with spin–orbit coupling and without rVV10", "program": "The DFT code and BoltzTraP2 26.3.1", "known_error": "In our only tests with gaps over 1 eV in r²SCAN, on three oxides and TiCoSb, whose gaps reach 2.2 eV, it fell short of all 14 measured coefficients, typically by a third."}, "notes": ["BoltzTraP2 interpolated the bands from 167 k-points that symmetry leaves distinct, and misses further points near the edges by about 2 meV.", "Each mass is that of one parabolic band with as many electrons and the same conductivity or Seebeck coefficient.", "The values without an axis are for grains of all orientations side by side.", "While one sign of carrier conducts, the coefficient depends on how the relaxation time changes with energy, and not on its length. The second set of values has scattering in proportion to the density of states, which in doped crystals missed measurements by more, nearly always falling short, and sometimes had the wrong sign.", "The highest power factor is sought among the dopings of 10¹⁷ to 10²¹ per cm³ that give the coefficient the carriers' own sign, and leave the Fermi level within 0.5 eV of the gap.", "Doping only moves the Fermi level in the static crystal's bands, which is crude at 10²¹ per cm³. Phonon drag and polarons are left out, and whether the crystal can be so doped or so heated isn't calculated.", "The remaining notes are on the crystal's structure and ground state.", "r²SCAN+rVV10 puts Cu's and Ag's filled d levels too high, so such a compound's gap is typically 0.6 to 1.1 eV too narrow, and can close."], "caution": "Some of these results are doubtful; see the notes after them.", "values": {"net_doping_per_cm3": [1e+18, 1e+19, 1e+20, 1e+21], "seebeck_coefficient_microvolt_per_K": {"300 K": [-588, -390, -198, -53], "600 K": [-669, -471, -275, -103], "900 K": [-709, -522, -325, -144]}, "seebeck_coefficient_with_scattering_by_density_of_states_microvolt_per_K": {"300 K": [-554, -356, -164, -24], "600 K": [-625, -427, -231, -52], "900 K": [-653, -468, -271, -82]}, "seebeck_coefficient_by_axis_microvolt_per_K": {"a": {"300 K": [-591, -393, -200, -59], "600 K": [-675, -477, -282, -114], "900 K": [-716, -532, -335, -155]}, "c": {"300 K": [-585, -387, -195, -47], "600 K": [-662, -464, -268, -91], "900 K": [-701, -510, -313, -129]}}, "conductivity_over_relaxation_time_1e18_per_ohm_m_s": {"300 K": [0.028, 0.28, 2.7, 24], "600 K": [0.025, 0.25, 2.5, 22], "900 K": [0.022, 0.22, 2.2, 19]}, "conductivity_over_relaxation_time_by_axis_1e18_per_ohm_m_s": {"a": {"300 K": [0.021, 0.21, 2.1, 19], "600 K": [0.02, 0.2, 1.9, 18], "900 K": [0.018, 0.18, 1.8, 16]}, "c": {"300 K": [0.042, 0.42, 4.1, 34], "600 K": [0.037, 0.37, 3.6, 30], "900 K": [0.031, 0.31, 3.0, 25]}}, "undoped_seebeck_coefficient_microvolt_per_K": {"900 K": 7}, "undoped_seebeck_coefficient_with_scattering_by_density_of_states_microvolt_per_K": {"900 K": 132}, "undoped_seebeck_coefficient_by_axis_microvolt_per_K": {"a": {"900 K": 125}, "c": {"900 K": -183}}, "undoped_conductivity_over_relaxation_time_1e18_per_ohm_m_s": {"900 K": 0.0033}, "undoped_conductivity_over_relaxation_time_by_axis_1e18_per_ohm_m_s": {"a": {"900 K": 0.003}, "c": {"900 K": 0.0038}}, "undoped_carriers_of_each_sign_per_cm3": {"900 K": 7.4e+16}, "fermi_level_above_the_conduction_band_bottom_eV": {"300 K": [-0.12, -0.06, 0.01, 0.16], "600 K": [-0.29, -0.17, -0.04, 0.14], "900 K": [-0.48, -0.3, -0.11, 0.11]}, "conductivity_mass_in_electron_masses": {"300 K": [1.0, 1.0, 1.0, 1.2], "600 K": [1.1, 1.1, 1.1, 1.3], "900 K": [1.3, 1.3, 1.3, 1.5]}, "seebeck_mass_in_electron_masses": {"300 K": [2.1, 2.1, 2.0, 1.8], "600 K": [1.9, 1.9, 1.9, 1.9], "900 K": [1.9, 1.9, 1.9, 1.9]}, "highest_power_factor_over_relaxation_time_1e10_W_per_m_K2_s": {"300 K": 11, "600 K": 26, "900 K": 40}, "doping_at_that_power_factor_per_cm3": {"300 K": 2e+20, "600 K": 4e+20, "900 K": 7e+20}, "seebeck_coefficient_at_that_power_factor_microvolt_per_K": {"300 K": -148, "600 K": -156, "900 K": -165}, "gap_of_these_bands_eV": 1.3}, "structure": {"cell": {"a": 5.973, "c": 12.214}, "sites": [["Cu", "4c", 0, 0.5, 0], ["Cu", "4e", 0, 0, 0.2327], ["Hf", "2a", 0, 0, 0], ["Te", "8i", 0.2357, 0.2357, 0.3721]], "relaxed_in": "r²SCAN+rVV10", "starting_structure": "a calculated one from the Alexandria database"}, "ground_state": {"method": "r²SCAN+rVV10", "program": "dft", "energy_above_hull_meV_per_atom": 54, "magnetic_order": "none"}, "notes_on_the_results": {"notes": ["The undoped crystal's own electrons and holes change the coefficient by 10 μV/K or more up to 10¹⁸ per cm³ at 900 K, and the second set's often at heavier doping and lower temperature too. Those values hang on the gap, and on giving electrons and holes the same relaxation time. r²SCAN usually makes a gap too narrow. HSE06 gives these bands a gap of 1.88 eV.", "The bands have a gap of 1.30 eV, against a gap of 1.39 eV without spin–orbit coupling.", "Within 0.3 eV of their bottom, the conduction bands have minima at a point near k = (0.14, 0.14, 1) (one valley, in one spin–orbit branch), at the zone-boundary point k = (0, 0, 1) (one valley) and at a point near k = (0.08, 0, 1) (one valley, in one spin–orbit branch, 0.22 eV higher). Here k is in the reciprocal axes of the conventional cell. Valleys with a barrier of under 15 meV between them count as one. Where the coupling parts the spins, a valley that is named for a point may lie beside it.", "The undoped values hang on the gap, and the coefficient above all on the assumption that electrons and holes have the same relaxation time. At 900 K they hold only for a perfect crystal, since a real one's defects can outnumber so few carriers. At 300 and 600 K the gap is too wide for the sums to give them."]}, "run_times": {"this_property": ["r²SCAN single point, 2 runs (9 atoms): 8 s (75 k-points) and 18 s (200 k-points) on 4 vCPUs (AMD EPYC).", "r²SCAN single point with band energies, 3 runs (9 atoms, 75 k-points): from 11 s (bands at 6 k-points) to 26 s (bands at 49 k-points) on 4 vCPUs (AMD EPYC), summing to 54 s.", "r²SCAN+SOC single point with band energies, 3 runs (9 atoms, 75 k-points): from 21 s (bands at 27 k-points) to 50 s (bands at 109 k-points) on 16 vCPUs (AMD EPYC), summing to 1.7 min.", "BoltzTraP2, band interpolation and Boltzmann transport (9 atoms, 18 bands, 167 irreducible k-points): 6 s on 4 vCPUs (AMD EPYC).", "BoltzTraP2, band interpolation and search for valleys (9 atoms, 18 bands, 167 irreducible k-points): 3 s on 4 vCPUs (AMD EPYC).", "Together these used 33 vCPU-minutes."]}}